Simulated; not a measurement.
{"formula": "Ca8SbAs5", "space_group": "I-4", "property": "electric field gradients and quadrupole couplings", "method": {"name": "r²SCAN+rVV10", "program": "dft", "known_error": "In our tests on 74 crystals, 83 quadrupole couplings of various elements lay typically 10% from the measured ones, and within 25% four times in five, though small ones can be far off."}, "notes": ["The gradients are for atoms at rest. Vzz is the tensor's principal value of largest size. A coupling is the size of eQVzz/h, for the isotope's tabulated quadrupole moment Q (Stone, IAEA, INDC(NDS)-0833, 2021). A site's number counts its element's sites in the structure's order.", "Spin–orbit coupling is left out, which can move the gradients at and beside Sb. In our tests it moved some heavy elements' by next to nothing, and Bi's in Bi₂Se₃ by over half."], "caution": "Some of these results are doubtful; see the notes after them.", "structure": {"cell": {"a": 9.012, "c": 8.908}, "sites": [["Ca", "8g", 0.0696, 0.1851, 0.3104], ["Ca", "8g", 0.0748, 0.332, 0.9446], ["Sb", "2a", 0, 0, 0], ["As", "2c", 0, 0.5, 0.25], ["As", "8g", 0.129, 0.2516, 0.628]], "relaxed_in": "r²SCAN+rVV10", "starting_structure": "a calculated one from the Alexandria database"}, "values": {"sites": {"Ca1": {"Vzz_1e21_V_per_m2": -0.66, "asymmetry": 0.09, "isotope": "43Ca", "quadrupole_coupling_size_MHz": 0.654, "highest_NQR_line_MHz": 0.14}, "Ca2": {"Vzz_1e21_V_per_m2": -1.03, "asymmetry": 0.93, "isotope": "43Ca", "quadrupole_coupling_size_MHz": 1.01, "highest_NQR_line_MHz": 0.196}, "Sb": {"Vzz_1e21_V_per_m2": 5.76, "asymmetry": 0.0, "isotope": "121Sb", "quadrupole_coupling_size_MHz": 75.7, "highest_NQR_line_MHz": 22.7}, "As1": {"Vzz_1e21_V_per_m2": 5.12, "asymmetry": 0.0, "Vzz_axis": "along c", "isotope": "75As", "quadrupole_coupling_size_MHz": 38.5, "highest_NQR_line_MHz": 19.2}, "As2": {"Vzz_1e21_V_per_m2": 6.96, "asymmetry": 0.46, "Vzz_axis": "at 85° to its shortest bond (to Ca)", "isotope": "75As", "quadrupole_coupling_size_MHz": 52.3, "highest_NQR_line_MHz": 27.1}}}, "ground_state": {"method": "r²SCAN+rVV10", "program": "dft", "energy_above_hull_meV_per_atom": 50, "magnetic_order": "none"}, "notes_on_the_results": {"notes": ["By Löwdin's projections, As1's p orbital along the axis of Vzz holds 1.37 electrons, and the two across it 1.42 each on average; As2's p orbital along the axis of Vzz holds 1.34 electrons, and the two across it 1.42 each on average. These counts move charge from anions to cations, so they compare only between sites with like neighbours, and to about 0.03 electron. In our tests an imbalance of under 0.2 electron followed the gradient poorly.", "At Ca1, Ca2 and Sb, a coarser mesh of k-points may change the gradient by up to a quarter, or by 0.04 × 10²¹ V/m² where it is small.", "Where the asymmetry is near 1, Vzz's sign and axis say little.", "The remaining notes are on the crystal's structure and ground state.", "The ground state's Fermi level lies about 0.7 eV below a gap of about 1.7 eV, with 2 holes between them for every 14 atoms."]}, "run_times": {"this_property": ["r²SCAN+rVV10 single point with electric field gradients, 2 runs (14 atoms): 18 s (256 k-points) and 21 s (500 k-points) on 16 vCPUs.", "r²SCAN+rVV10 single point (14 atoms, 256 k-points): 25 s on 16 vCPUs (AMD EPYC).", "Together these used 17 vCPU-minutes."]}}